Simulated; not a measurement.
{"formula": "LiIrGe", "space_group": "P4/nmm", "property": "Bader charges", "method": {"name": "r²SCAN, with Bader's analysis of the density", "program": "our DFT code", "known_error": "In our tests on over 100 crystals, our DFT code's and VASP's mean charges of an element differed by 0.01 e in the median, and by about 0.3 e at most, in perchlorates, where our DFT code's match a calculation with all the electrons."}, "notes": ["A Bader charge is not an oxidation state: in a salt it's usually smaller, and in an alloy it also counts how the atoms share the space.", "Our own script averages the atoms' charges, and gives any maximum of the density on a bond between two like atoms of a non-metal or metalloid to those atoms.", "Electrons between the atoms, as in an electride, count as an atom's unless the density has a maximum there.", "The values leave out spin–orbit coupling."], "structure": {"origin_choice": 2, "cell": {"a": 4.045, "c": 6.145}, "sites": [["Li", "2c", 0.25, 0.25, 0.3234], ["Ir", "2a", 0.75, 0.25, 0], ["Ge", "2c", 0.25, 0.25, 0.7704]], "relaxed_in": "r²SCAN", "starting_structure": "a calculated one from the Alexandria database"}, "values": {"mean_charges_e": {"Li": 0.88, "Ir": -0.87, "Ge": -0.01}, "mean_basin_volumes_Å3": {"Li": 3.8, "Ir": 21.7, "Ge": 24.8}}, "ground_state": {"method": "r²SCAN", "program": "our DFT code", "energy_above_hull_meV_per_atom": 0, "magnetic_order": "none"}, "run_times": {"this_property": ["Our DFT code, r²SCAN single point with Bader charges (6 atoms, 864 k-points): 21 s on 4 vCPUs (Intel Xeon)."]}}